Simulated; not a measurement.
{"formula": "Li2BeH4", "space_group": "P2_1/c", "property": "band gap", "method": {"name": "HSE06, without phonons or spin–orbit coupling, but for the values that name the coupling", "program": "dft"}, "caution": "The crystal's structure or ground state is in some doubt; see the notes after the results.", "values": {"band_gap_eV": 5.66, "gap_type": "direct", "valence_top_at": "Γ", "conduction_bottom_at": "Γ", "least_direct_gap_eV": 5.66, "band_gap_with_spin_orbit_eV": 5.66}, "structure": {"cell": {"a": 6.959, "b": 8.258, "c": 8.187, "beta": 92.92}, "sites": [["Li", "4e", 0.0807, 0.073, 0.2943], ["Li", "4e", 0.1822, 0.0749, 0.9414], ["Li", "4e", 0.3422, 0.0902, 0.5906], ["Li", "4e", 0.379, 0.7151, 0.5888], ["Be", "4e", 0.0158, 0.7068, 0.9349], ["Be", "4e", 0.4663, 0.0696, 0.2001], ["H", "4e", 0.0395, 0.1302, 0.7165], ["H", "4e", 0.0517, 0.6248, 0.4093], ["H", "4e", 0.1509, 0.2032, 0.4703], ["H", "4e", 0.1678, 0.6277, 0.027], ["H", "4e", 0.2824, 0.4954, 0.6504], ["H", "4e", 0.4014, 0.0585, 0.8259], ["H", "4e", 0.4733, 0.0921, 0.374], ["H", "4e", 0.4868, 0.717, 0.3781]], "relaxed_in": "r²SCAN", "starting_structure": "a measured one, of the deuterated compound, from the Crystallography Open Database"}, "ground_state": {"method": "r²SCAN", "program": "dft", "energy_above_hull_meV_per_atom": 0, "band_gap_eV": 5.07, "magnetic_order": "none"}, "notes_on_the_results": {"notes": ["Spin–orbit coupling doesn't change the gap in r²SCAN on this structure, and so is taken not to change HSE06's.", "The remaining notes are on the crystal's structure and ground state.", "Learned potentials relaxed some other structures of this formula and put them higher, and DFT didn't calculate them, so one may still be lower."], "on_the_method": {"known_error": "In our tests on crystals other than halides to which it gave 4 to 6 eV, HSE06 missed 14 measured band gaps by 0.4 eV on average, nearly always too narrow, and 28 edges of absorption by as much, either way."}}, "run_times": {"this_property": ["HSE06 single point with band energies (56 atoms, 12 k-points, bands at 8 k-points): 31 s on 16 vCPUs (AMD EPYC).", "r²SCAN+SOC single point with band energies (56 atoms, 24 k-points, with a search for the band edges over many further k-points): 15 s on 16 vCPUs (AMD EPYC).", "Together these used 12 vCPU-minutes.", "Of these, the runs added for a study of the band edges with spin–orbit coupling (methods run: r²SCAN+SOC) used 4.0 vCPU-minutes.", "A calculation may also rest on runs that weren't added for it."]}}